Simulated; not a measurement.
{"material": "amorphous Ho₂Si₂O₇ on Si", "family": "amorphous insulators on silicon, germanium and other cubic channels", "design": {"channel": "Si", "host": "Si", "guest": "Ho", "share": 0.5, "nitrogen": 0}, "what": "one periodic stack of amorphous Ho₂Si₂O₇ and Si(001), with two interfaces", "formula": "Ho22O93Si110", "method": "A stack is periodic, with two abrupt interfaces on Si(001), and has no native oxide, interlayer, hydrogen or fixed charge. The insulator has just enough extra anions to take the electrons of the faces' cut bonds. The insulator was melted and quenched between the faces by the learned potential PET-MAD, with every mass set to 25 u, under restraints that keep the channel whole, its back bonds free of anions, the anions apart and the film unpolarised. Then r²SCAN relaxed it for up to about eight steps at one k-point, with the channel's inner planes held, and lined up the two sides by the potentials at their atoms. The insulator's edges are medians over 6 cells of the glass alone, which PET-MAD quenched and r²SCAN relaxed. They are from PBE0 with 1/ε∞ of exact exchange, in one snapshot of PET-MAD's zero-point and 300 K vibrations. The channel's edges are HSE06's at r²SCAN's lattice, with the valence edge raised as spin–orbit coupling raises r²SCAN's. The code is our DFT code, but for the channel's lattice and spin–orbit shift and the glass's ε∞, which are VASP's.", "check_against_measurements": {"summary": "This method failed its check, against internal photoemission from one group on 12 channels and photoemission from seven groups on silicon. Between channels, a change in the insulator's conduction edge over the channel's valence edge was 0.68 eV off (root mean square), where 0.5 was allowed and predicting no change gives 0.70. A change of insulator was 0.69 eV off for electrons, against 0.64, and 0.87 for holes, against 0.92. Without silica, both were about twice as far off as predicting no change. Against internal photoemission, the conduction edges of insulators other than silica lay 0.5 eV too low on silicon, on average, and 0.5 eV too high on germanium. Barriers for holes were 0.7 eV too high on average, and Al₂O₃'s and HfO₂'s on silicon 0.9 to 2.3 eV too high. Nine of the alloy channels weren't compared, SiGe among them. The channel's gap, which the barrier for electrons subtracts, is unchecked, as are the density, the permittivity and the bonds.", "properties": {}}, "known_limit": "Where our DFT code holds a lanthanide's 4f shell in the core, it uses pslibrary's PAW files with an added f projector. That projector was set by agreement with VASP, so a repeat in VASP isn't wholly independent.", "caveats": ["The potential feels no long-range field, and it sets where the ions near the interface end up, and so the interface's dipole. Melting eight pairs again in r²SCAN moved their mean barriers by up to 0.7 eV, and the standard errors leave that out.", "A stack has a gap if r²SCAN gives it over 0.3 eV at its one k-point. The others are averaged in, and the mean is unsound if they are the majority.", "The learned potential treated Ho as Y. DFT has Ho with its 4f shell in the core, so the edges leave out any 4f levels.", "By our own rule, a cell is partly crystallised if its cations' strongest Bragg peak is over half a perfect crystal's. Glassy ones have 0.15 to 0.4 of it, and some lie between.", "The hybrid's gaps of these glasses can miss those of real films by about 2 eV either way. Silica's is 9.9 eV against a measured 8.9 (Afanas'ev and Stesmans, 2000)."], "against_photoemission": "This very pair wasn't compared. In the check's Si₀.₆Hf₀.₄O₂ on Si, the insulator's conduction edge over the channel's valence edge is 0.28 eV above one group's measured value, and the barrier for holes is 1.22 eV above one group's measured value. In the check's SiO₂ on Si, the insulator's conduction edge over the channel's valence edge is 0.11 eV below the median of 3 series of measurements (whose values span 0.2 eV), and the barrier for holes is 1.13 eV above the median of 5 series of measurements (whose values span 0.5 eV). This design may miss by another amount.", "this_stack": {"electron_barrier_ev": 1.251, "hole_barrier_ev": 4.932, "r2scan_gap_at_one_k_point_ev": 0.918}, "mean_of_all_stacks": {"electron_barrier_ev": 2.072, "hole_barrier_ev": 4.111, "percent_with_a_gap": 100.0}, "partly_crystallised": false, "strongest_bragg_peak_of_the_cations": 0.197, "mean_atom_of_the_channel_faces": {"bonds_to_insulator_anions": 2.062, "bonds_to_insulator_cations": 0.0, "bonds_along_the_face": 0.0, "share_with_under_four_bonds": 0.0}, "largest_force_left_ev_angstrom": 0.106, "quench_ps": 13.8, "structure_from_learned_potential": {"lattice_angstrom": [[10.88, 0.0, 0.0], [0.0, 10.88, 0.0], [0.0, 0.0, 32.535]], "sites_fractional": [["Si", 0.9685, 0.9857, 0.4199], ["Si", 0.2662, 0.2766, 0.4273], ["Si", 0.0267, 0.525, 0.4209], ["Si", 0.2245, 0.7373, 0.4196], ["Si", 0.514, 0.0207, 0.4165], ["Si", 0.7205, 0.2232, 0.4197], ["Si", 0.475, 0.4797, 0.4191], ["Si", 0.7693, 0.7749, 0.4181], ["Si", 0.1281, 0.3778, 0.3789], ["Si", 0.3659, 0.1317, 0.3799], ["Si", 0.117, 0.8793, 0.3784], ["Si", 0.3698, 0.6265, 0.3783], ["Si", 0.6205, 0.373, 0.3784], ["Si", 0.8655, 0.1234, 0.3754], ["Si", 0.6235, 0.8765, 0.3761], ["Si", 0.8774, 0.626, 0.3789], ["Si", 0.9999, 0.2506, 0.3364], ["Si", 0.2473, 0.0014, 0.3367], ["Si", 0.9992, 0.7501, 0.3351], ["Si", 0.2502, 0.4996, 0.3349], ["Si", 0.4962, 0.2493, 0.3355], ["Si", 0.7472, 0.9986, 0.3331], ["Si", 0.498, 0.7483, 0.3356], ["Si", 0.7496, 0.4995, 0.3369], ["Si", 0.125, 0.125, 0.2926], ["Si", 0.375, 0.375, 0.2926], ["Si", 0.125, 0.625, 0.2926], ["Si", 0.375, 0.875, 0.2926], ["Si", 0.625, 0.125, 0.2926], ["Si", 0.875, 0.375, 0.2926], ["Si", 0.625, 0.625, 0.2926], ["Si", 0.875, 0.875, 0.2926], ["Si", 0.0, 0.0, 0.2508], ["Si", 0.25, 0.25, 0.2508], ["Si", 0.0, 0.5, 0.2508], ["Si", 0.25, 0.75, 0.2508], ["Si", 0.5, 0.0, 0.2508], ["Si", 0.75, 0.25, 0.2508], ["Si", 0.5, 0.5, 0.2508], ["Si", 0.75, 0.75, 0.2508], ["Si", 0.125, 0.375, 0.209], ["Si", 0.375, 0.125, 0.209], ["Si", 0.125, 0.875, 0.209], ["Si", 0.375, 0.625, 0.209], ["Si", 0.625, 0.375, 0.209], ["Si", 0.875, 0.125, 0.209], ["Si", 0.625, 0.875, 0.209], ["Si", 0.875, 0.625, 0.209], ["Si", 0.0, 0.25, 0.1672], ["Si", 0.25, 0.0, 0.1672], ["Si", 0.0, 0.75, 0.1672], ["Si", 0.25, 0.5, 0.1672], ["Si", 0.5, 0.25, 0.1672], ["Si", 0.75, 0.0, 0.1672], ["Si", 0.5, 0.75, 0.1672], ["Si", 0.75, 0.5, 0.1672], ["Si", 0.125, 0.125, 0.1254], ["Si", 0.375, 0.375, 0.1254], ["Si", 0.125, 0.625, 0.1254], ["Si", 0.375, 0.875, 0.1254], ["Si", 0.625, 0.125, 0.1254], ["Si", 0.875, 0.375, 0.1254], ["Si", 0.625, 0.625, 0.1254], ["Si", 0.875, 0.875, 0.1254], ["Si", 0.0036, 0.0, 0.0845], ["Si", 0.2496, 0.2504, 0.0827], ["Si", 0.0054, 0.5008, 0.083], ["Si", 0.256, 0.7409, 0.0838], ["Si", 0.5056, 0.0013, 0.0818], ["Si", 0.7497, 0.2499, 0.084], ["Si", 0.5008, 0.5023, 0.0817], ["Si", 0.7463, 0.7512, 0.0834], ["Si", 0.1306, 0.3786, 0.0387], ["Si", 0.3832, 0.1344, 0.0408], ["Si", 0.1325, 0.8726, 0.0452], ["Si", 0.3668, 0.6131, 0.0383], ["Si", 0.6358, 0.3797, 0.0406], ["Si", 0.8786, 0.1271, 0.0438], ["Si", 0.6288, 0.8728, 0.0378], ["Si", 0.8786, 0.6301, 0.0439], ["Si", 0.9769, 0.2715, 0.0011], ["Si", 0.2747, 0.9807, 0.0056], ["Si", 0.9898, 0.7694, 0.0039], ["Si", 0.2773, 0.4193, 0.9843], ["Si", 0.503, 0.27, 0.9978], ["Si", 0.7857, 0.9826, 0.0009], ["Si", 0.4716, 0.7646, 0.9998], ["Si", 0.7829, 0.4887, 0.0005], ["O", 0.889, 0.2971, 0.6113], ["Si", 0.9831, 0.6087, 0.8121], ["O", 0.8539, 0.5333, 0.8234], ["O", 0.4908, 0.7542, 0.4984], ["O", 0.1948, 0.9507, 0.6777], ["O", 0.0997, 0.6344, 0.6856], ["O", 0.1051, 0.5787, 0.8392], ["Ho", 0.1598, 0.142, 0.6715], ["O", 0.1729, 0.4789, 0.6247], ["Ho", 0.9015, 0.362, 0.7768], ["O", 0.4427, 0.6233, 0.7893], ["O", 0.7645, 0.9715, 0.8041], ["O", 0.4239, 0.4967, 0.6062], ["O", 0.014, 0.2385, 0.5392], ["O", 0.4796, 0.0625, 0.8074], ["Si", 0.4632, 0.3484, 0.84], ["O", 0.8993, 0.8869, 0.9854], ["O", 0.5634, 0.1839, 0.6221], ["O", 0.3583, 0.9305, 0.8991], ["O", 0.9676, 0.1103, 0.6812], ["Si", 0.4143, 0.9317, 0.5751], ["O", 0.1384, 0.7852, 0.8958], ["O", 0.382, 0.4573, 0.8607], ["Ho", 0.6317, 0.5794, 0.8038], ["O", 0.9525, 0.4618, 0.6637], ["O", 0.8749, 0.0813, 0.5814], ["Si", 0.2736, 0.819, 0.8787], ["O", 0.7383, 0.5544, 0.957], ["O", 0.5801, 0.8969, 0.7524], ["O", 0.8702, 0.8769, 0.4338], ["O", 0.2614, 0.5207, 0.7329], ["O", 0.9837, 0.1636, 0.7685], ["O", 0.3731, 0.706, 0.8826], ["O", 0.2519, 0.275, 0.9688], ["O", 0.7287, 0.4777, 0.6223], ["Ho", 0.0799, 0.5678, 0.9088], ["O", 0.3634, 0.8163, 0.6032], ["Si", 0.0582, 0.5531, 0.6447], ["Ho", 0.0213, 0.2114, 0.8637], ["O", 0.7405, 0.7397, 0.7613], ["Ho", 0.6553, 0.1497, 0.8325], ["O", 0.1262, 0.6326, 0.4344], ["O", 0.106, 0.1694, 0.605], ["O", 0.0031, 0.549, 0.7657], ["Si", 0.3935, 0.859, 0.486], ["Ho", 0.975, 0.2577, 0.473], ["O", 0.4328, 0.3985, 0.9785], ["O", 0.6101, 0.0313, 0.8935], ["Si", 0.5966, 0.6537, 0.4856], ["O", 0.8197, 0.7082, 0.6754], ["Si", 0.1707, 0.1705, 0.9473], ["O", 0.5116, 0.7149, 0.9541], ["Ho", 0.3332, 0.0815, 0.8541], ["O", 0.9689, 0.8805, 0.6521], ["Si", 0.9092, 0.9784, 0.6862], ["O", 0.3752, 0.3785, 0.4365], ["Ho", 0.2686, 0.4929, 0.7983], ["O", 0.9849, 0.6545, 0.6167], ["O", 0.7516, 0.0503, 0.9576], ["O", 0.2488, 0.511, 0.9455], ["Si", 0.6811, 0.8596, 0.7875], ["O", 0.602, 0.7979, 0.8257], ["O", 0.109, 0.3353, 0.8014], ["O", 0.6068, 0.3905, 0.8326], ["O", 0.3264, 0.648, 0.6637], ["O", 0.7575, 0.9722, 0.6738], ["O", 0.5344, 0.5437, 0.4599], ["Ho", 0.4321, 0.1644, 0.7482], ["O", 0.751, 0.3279, 0.6824], ["Si", 0.8944, 0.7638, 0.6348], ["Ho", 0.9484, 0.856, 0.9124], ["O", 0.4287, 0.856, 0.6814], ["O", 0.8788, 0.3788, 0.9859], ["O", 0.6152, 0.1211, 0.4319], ["Si", 0.6578, 0.1292, 0.9282], ["O", 0.375, 0.8782, 0.9906], ["O", 0.6506, 0.6056, 0.5283], ["Ho", 0.6673, 0.6488, 0.5886], ["O", 0.5556, 0.1863, 0.9599], ["O", 0.3615, 0.0681, 0.5932], ["Si", 0.4151, 0.7514, 0.6444], ["O", 0.0265, 0.2003, 0.9591], ["Ho", 0.936, 0.71, 0.7321], ["O", 0.2657, 0.3664, 0.558], ["Ho", 0.5505, 0.3843, 0.6415], ["O", 0.3505, 0.9271, 0.5298], ["Si", 0.4188, 0.1552, 0.6308], ["O", 0.0272, 0.7053, 0.9613], ["O", 0.3426, 0.2906, 0.63], ["O", 0.7212, 0.4502, 0.752], ["Si", 0.9693, 0.1936, 0.5851], ["O", 0.968, 0.7564, 0.8025], ["O", 0.2778, 0.8002, 0.4624], ["Ho", 0.7156, 0.0171, 0.6071], ["O", 0.2675, 0.8702, 0.8313], ["Ho", 0.798, 0.4109, 0.8785], ["O", 0.3909, 0.3197, 0.7965], ["O", 0.5244, 0.3597, 0.7061], ["O", 0.648, 0.2172, 0.7548], ["Ho", 0.6492, 0.814, 0.6963], ["O", 0.7908, 0.8038, 0.6018], ["O", 0.4561, 0.966, 0.4594], ["O", 0.929, 0.9131, 0.7312], ["Ho", 0.4093, 0.8258, 0.7877], ["O", 0.0154, 0.0646, 0.458], ["O", 0.2153, 0.2052, 0.7374], ["Si", 0.7497, 0.6514, 0.9177], ["O", 0.1901, 0.1688, 0.8985], ["O", 0.5567, 0.7062, 0.6431], ["O", 0.2587, 0.7677, 0.7294], ["Ho", 0.2124, 0.1929, 0.5394], ["Ho", 0.9718, 0.968, 0.8007], ["O", 0.7388, 0.7985, 0.9221], ["O", 0.2078, 0.2368, 0.4721], ["O", 0.7244, 0.2356, 0.9024], ["Ho", 0.4389, 0.55, 0.9181], ["Si", 0.2981, 0.4183, 0.6021], ["O", 0.3884, 0.1134, 0.6766], ["O", 0.4723, 0.2276, 0.8681], ["O", 0.9894, 0.3893, 0.8945], ["O", 0.5603, 0.9288, 0.578], ["O", 0.3396, 0.9774, 0.746], ["Si", 0.8332, 0.3901, 0.6446], ["O", 0.8864, 0.6353, 0.8982], ["O", 0.2011, 0.0359, 0.9658], ["O", 0.7843, 0.2646, 0.4615], ["O", 0.8419, 0.2688, 0.8315], ["Si", 0.2424, 0.6351, 0.7048], ["Si", 0.6595, 0.3381, 0.726], ["O", 0.9853, 0.4507, 0.4605], ["O", 0.1607, 0.106, 0.8145], ["O", 0.6419, 0.5952, 0.8871], ["Si", 0.3001, 0.9027, 0.7063], ["Ho", 0.5484, 0.8379, 0.8964], ["O", 0.7029, 0.7209, 0.4593], ["Si", 0.1267, 0.2028, 0.7773], ["O", 0.9603, 0.0066, 0.8676]]}, "structure_after_r2scan": {"lattice_angstrom": [[10.88, 0.0, 0.0], [0.0, 10.88, 0.0], [0.0, 0.0, 32.535]], "sites_fractional": [["Si", 0.9675, 0.9869, 0.4183], ["Si", 0.2649, 0.2766, 0.4265], ["Si", 0.026, 0.5228, 0.4195], ["Si", 0.2228, 0.7356, 0.4183], ["Si", 0.5135, 0.0204, 0.4155], ["Si", 0.7197, 0.2231, 0.4181], ["Si", 0.4746, 0.479, 0.4183], ["Si", 0.7697, 0.7748, 0.4175], ["Si", 0.1273, 0.3764, 0.3784], ["Si", 0.3646, 0.131, 0.38], ["Si", 0.1168, 0.8795, 0.3782], ["Si", 0.3699, 0.6264, 0.3782], ["Si", 0.6195, 0.3734, 0.3779], ["Si", 0.8647, 0.1236, 0.3745], ["Si", 0.6227, 0.8754, 0.3761], ["Si", 0.876, 0.6255, 0.3788], ["Si", 0.9995, 0.25, 0.3358], ["Si", 0.2472, 0.0007, 0.3362], ["Si", 0.9987, 0.7496, 0.335], ["Si", 0.2503, 0.4989, 0.3346], ["Si", 0.4955, 0.2487, 0.3353], ["Si", 0.7461, 0.9976, 0.3327], ["Si", 0.4979, 0.7478, 0.3352], ["Si", 0.7492, 0.4996, 0.3364], ["Si", 0.125, 0.125, 0.2926], ["Si", 0.375, 0.375, 0.2926], ["Si", 0.125, 0.625, 0.2926], ["Si", 0.375, 0.875, 0.2926], ["Si", 0.625, 0.125, 0.2926], ["Si", 0.875, 0.375, 0.2926], ["Si", 0.625, 0.625, 0.2926], ["Si", 0.875, 0.875, 0.2926], ["Si", 0.0, 0.0, 0.2508], ["Si", 0.25, 0.25, 0.2508], ["Si", 0.0, 0.5, 0.2508], ["Si", 0.25, 0.75, 0.2508], ["Si", 0.5, 0.0, 0.2508], ["Si", 0.75, 0.25, 0.2508], ["Si", 0.5, 0.5, 0.2508], ["Si", 0.75, 0.75, 0.2508], ["Si", 0.125, 0.375, 0.209], ["Si", 0.375, 0.125, 0.209], ["Si", 0.125, 0.875, 0.209], ["Si", 0.375, 0.625, 0.209], ["Si", 0.625, 0.375, 0.209], ["Si", 0.875, 0.125, 0.209], ["Si", 0.625, 0.875, 0.209], ["Si", 0.875, 0.625, 0.209], ["Si", 0.0, 0.25, 0.1672], ["Si", 0.25, 0.0, 0.1672], ["Si", 0.0, 0.75, 0.1672], ["Si", 0.25, 0.5, 0.1672], ["Si", 0.5, 0.25, 0.1672], ["Si", 0.75, 0.0, 0.1672], ["Si", 0.5, 0.75, 0.1672], ["Si", 0.75, 0.5, 0.1672], ["Si", 0.125, 0.125, 0.1254], ["Si", 0.375, 0.375, 0.1254], ["Si", 0.125, 0.625, 0.1254], ["Si", 0.375, 0.875, 0.1254], ["Si", 0.625, 0.125, 0.1254], ["Si", 0.875, 0.375, 0.1254], ["Si", 0.625, 0.625, 0.1254], ["Si", 0.875, 0.875, 0.1254], ["Si", 0.004, 0.9995, 0.084], ["Si", 0.2487, 0.2504, 0.0824], ["Si", 0.0048, 0.4996, 0.0828], ["Si", 0.2554, 0.7401, 0.0829], ["Si", 0.5051, 0.0015, 0.0815], ["Si", 0.7507, 0.2492, 0.0835], ["Si", 0.5012, 0.5015, 0.0813], ["Si", 0.7465, 0.7504, 0.0831], ["Si", 0.1258, 0.3744, 0.0381], ["Si", 0.3825, 0.1346, 0.0402], ["Si", 0.1322, 0.8726, 0.0438], ["Si", 0.367, 0.6095, 0.0362], ["Si", 0.635, 0.378, 0.0398], ["Si", 0.8773, 0.1243, 0.0425], ["Si", 0.6266, 0.8709, 0.0371], ["Si", 0.8769, 0.6279, 0.0429], ["Si", 0.9745, 0.2683, 0.9996], ["Si", 0.276, 0.9805, 0.0043], ["Si", 0.9886, 0.7674, 0.0033], ["Si", 0.2759, 0.4282, 0.9863], ["Si", 0.5007, 0.2708, 0.9965], ["Si", 0.7831, 0.9797, 0.0002], ["Si", 0.4707, 0.7637, 0.9985], ["Si", 0.7818, 0.4855, 0.9989], ["O", 0.8829, 0.2823, 0.6124], ["Si", 0.9801, 0.6045, 0.8136], ["O", 0.8519, 0.5261, 0.8241], ["O", 0.4912, 0.7511, 0.4955], ["O", 0.1911, 0.9406, 0.6782], ["O", 0.0952, 0.6202, 0.6875], ["O", 0.1034, 0.5734, 0.8397], ["Ho", 0.1572, 0.1299, 0.6716], ["O", 0.1693, 0.4627, 0.6275], ["Ho", 0.9, 0.3589, 0.7788], ["O", 0.4414, 0.6181, 0.7896], ["O", 0.7614, 0.9654, 0.8039], ["O", 0.4213, 0.4791, 0.609], ["O", 0.0063, 0.2285, 0.5398], ["O", 0.4738, 0.0525, 0.8074], ["Si", 0.4599, 0.3427, 0.84], ["O", 0.8968, 0.8839, 0.9836], ["O", 0.5604, 0.1688, 0.6233], ["O", 0.3528, 0.9259, 0.8972], ["O", 0.9656, 0.0963, 0.6794], ["Si", 0.4125, 0.9196, 0.5751], ["O", 0.133, 0.7806, 0.8943], ["O", 0.3799, 0.4522, 0.8606], ["Ho", 0.6274, 0.5747, 0.8062], ["O", 0.9487, 0.4435, 0.6658], ["O", 0.8722, 0.0659, 0.5824], ["Si", 0.268, 0.8138, 0.8773], ["O", 0.7384, 0.5466, 0.9535], ["O", 0.5776, 0.8887, 0.7519], ["O", 0.8697, 0.8779, 0.4329], ["O", 0.2614, 0.5116, 0.7341], ["O", 0.9775, 0.1608, 0.7685], ["O", 0.3687, 0.7016, 0.8808], ["O", 0.2503, 0.2811, 0.9687], ["O", 0.7237, 0.4606, 0.6242], ["Ho", 0.0767, 0.5667, 0.9093], ["O", 0.3619, 0.8024, 0.6026], ["Si", 0.0536, 0.5365, 0.6472], ["Ho", 0.0145, 0.2052, 0.8668], ["O", 0.7373, 0.732, 0.762], ["Ho", 0.6503, 0.1437, 0.833], ["O", 0.1245, 0.6314, 0.4332], ["O", 0.1018, 0.1575, 0.6051], ["O", 0.9994, 0.5454, 0.7669], ["Si", 0.3934, 0.856, 0.4845], ["Ho", 0.9699, 0.2572, 0.4734], ["O", 0.4333, 0.3994, 0.9763], ["O", 0.603, 0.0265, 0.893], ["Si", 0.5985, 0.6508, 0.4849], ["O", 0.8149, 0.6935, 0.678], ["Si", 0.1734, 0.1751, 0.9469], ["O", 0.5084, 0.713, 0.9518], ["Ho", 0.3274, 0.0769, 0.8542], ["O", 0.9646, 0.8627, 0.6539], ["Si", 0.9066, 0.9654, 0.6868], ["O", 0.374, 0.3785, 0.4357], ["Ho", 0.2654, 0.4858, 0.7994], ["O", 0.9787, 0.6361, 0.619], ["O", 0.7486, 0.0454, 0.9561], ["O", 0.2458, 0.5126, 0.9445], ["Si", 0.6774, 0.8535, 0.7877], ["O", 0.5967, 0.7932, 0.8257], ["O", 0.107, 0.3318, 0.8003], ["O", 0.6031, 0.3848, 0.8321], ["O", 0.3204, 0.6401, 0.6641], ["O", 0.7551, 0.9564, 0.6746], ["O", 0.5392, 0.5395, 0.4589], ["Ho", 0.4267, 0.1545, 0.7496], ["O", 0.7459, 0.3117, 0.6843], ["Si", 0.8888, 0.746, 0.6371], ["Ho", 0.9428, 0.8497, 0.913], ["O", 0.4249, 0.8463, 0.6812], ["O", 0.877, 0.3757, 0.9834], ["O", 0.6154, 0.1201, 0.4307], ["Si", 0.6533, 0.1242, 0.9276], ["O", 0.3746, 0.8777, 0.9875], ["O", 0.6478, 0.605, 0.5289], ["Ho", 0.6649, 0.6302, 0.5902], ["O", 0.5517, 0.1861, 0.9582], ["O", 0.3584, 0.0526, 0.5946], ["Si", 0.4117, 0.7406, 0.6446], ["O", 0.0261, 0.2004, 0.9565], ["Ho", 0.9321, 0.7049, 0.734], ["O", 0.2611, 0.3547, 0.5598], ["Ho", 0.5475, 0.3659, 0.6435], ["O", 0.3517, 0.9184, 0.5294], ["Si", 0.4158, 0.139, 0.6319], ["O", 0.0249, 0.7044, 0.9599], ["O", 0.3386, 0.2737, 0.631], ["O", 0.7185, 0.439, 0.7532], ["Si", 0.9647, 0.1801, 0.5859], ["O", 0.9641, 0.7521, 0.8034], ["O", 0.2766, 0.7992, 0.461], ["Ho", 0.7132, 0.0015, 0.6083], ["O", 0.2613, 0.8658, 0.83], ["Ho", 0.7934, 0.4052, 0.8791], ["O", 0.3859, 0.3132, 0.7966], ["O", 0.521, 0.346, 0.7076], ["O", 0.6403, 0.2057, 0.7575], ["Ho", 0.6453, 0.8005, 0.6972], ["O", 0.7852, 0.7855, 0.6039], ["O", 0.4543, 0.9653, 0.4584], ["O", 0.9291, 0.9062, 0.7325], ["Ho", 0.4072, 0.8206, 0.7888], ["O", 0.0127, 0.0683, 0.4564], ["O", 0.2101, 0.1931, 0.7377], ["Si", 0.7475, 0.6481, 0.9155], ["O", 0.1909, 0.1726, 0.8976], ["O", 0.5535, 0.6952, 0.6434], ["O", 0.255, 0.7582, 0.7299], ["Ho", 0.2034, 0.1882, 0.5376], ["Ho", 0.9675, 0.9649, 0.8019], ["O", 0.7338, 0.7951, 0.9199], ["O", 0.2079, 0.2363, 0.472], ["O", 0.7207, 0.2278, 0.9004], ["Ho", 0.4317, 0.5477, 0.9185], ["Si", 0.2945, 0.4027, 0.6043], ["O", 0.3852, 0.1004, 0.678], ["O", 0.4695, 0.2197, 0.8666], ["O", 0.9833, 0.3884, 0.8936], ["O", 0.5585, 0.9189, 0.5789], ["O", 0.3378, 0.9669, 0.7463], ["Si", 0.8286, 0.3731, 0.6466], ["O", 0.886, 0.6386, 0.8964], ["O", 0.2049, 0.0392, 0.9642], ["O", 0.783, 0.2651, 0.46], ["O", 0.8392, 0.2645, 0.8321], ["Si", 0.239, 0.625, 0.7058], ["Si", 0.6551, 0.3255, 0.7284], ["O", 0.9862, 0.447, 0.4592], ["O", 0.1525, 0.1008, 0.8152], ["O", 0.6421, 0.5904, 0.8841], ["Si", 0.2971, 0.8927, 0.7067], ["Ho", 0.5426, 0.8342, 0.8961], ["O", 0.7063, 0.717, 0.4589], ["Si", 0.1213, 0.1971, 0.7776], ["O", 0.9557, 0.0029, 0.8679]]}, "definitions": "The barrier for holes is the channel's valence edge less the insulator's, and that for electrons is the insulator's conduction edge less the channel's. By our own rule, the glass's valence edge passes over one filled level for every 20 anions, which in oxides usually puts it 0.2 to 0.7 eV under the highest, and with nitrogen can put it further. Its conduction edge passes over up to as many empty levels that are spread over fewer than ten atoms.", "run_times": ["r²SCAN and HSE06 on the channel's crystal in our DFT code (8 atoms): 26 s on 16 vCPUs (Intel Xeon).", "melt, quench and vibrations of the glass with PET-MAD, 6 runs (110 atoms): 1,459 to 1,512 s each on 4 vCPUs (AMD EPYC).", "r²SCAN relaxation of the glass in our DFT code, 6 runs (110 atoms): 157 to 407 s each on 16 vCPUs (AMD EPYC, Intel Xeon).", "levels of the glass in our DFT code, once with HSE06 and twice with dielectric-dependent PBE0, 6 runs (110 atoms): 217 to 561 s each on 16 vCPUs (AMD EPYC, Intel Xeon).", "melt and quench of the insulator on the channel with PET-MAD, 10 runs (225 atoms): 557 to 1,465 s each on 16 vCPUs (AMD EPYC, Intel Xeon).", "r²SCAN relaxation of the stack in our DFT code, 10 runs (225 atoms): 136 to 339 s each on 16 vCPUs (AMD EPYC, Intel Xeon)."]}